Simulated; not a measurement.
{"material": "amorphous Sn₀.₇La₀.₃O₁.₈₅ on GaN", "family": "amorphous insulators on GaN and silicon carbide", "design": {"channel": "GaN", "host": "Sn", "guest": "La", "share": 0.3, "nitrogen": 0}, "what": "one periodic stack of amorphous Sn₀.₇La₀.₃O₁.₈₅ and GaN(0001), with two interfaces", "formula": "Ga120La12Sn28H18N120O83", "method": "Quenched from the melt with the learned potential PET-MAD, and partly relaxed in r²SCAN with the channel's inner planes held. The barriers use this stack's line-up, HSE06 edges for the channel, and dielectric-dependent PBE0 edges for the vibrating glass. The channel is two mirrored halves, whose backs are capped with hydrogen and face each other across a gap.", "check_against_measurements": {"summary": "Barriers for holes were compared with 18 photoemission values from three groups, mostly of simple oxides on GaN. A change of insulator within one group's values was 0.63 eV off, against 1.03 eV for predicting no change, but among the metal oxides alone it was hardly better than predicting no change. Barriers for electrons failed the same check (1.6 eV off, no better than no change), and oxynitrides, the interface's own dipole and the other properties are unchecked.", "properties": {"barrier for holes": {"bar": "missed, with an error in a change of 0.63 eV, where 0.5 was allowed and predicting no change gives 1.03", "least_change_taken_as_resolved": "0.65 eV"}}, "failed": {"barrier for electrons": "an error in a change of 1.63 eV, against a bar of 0.50 and 1.60 for predicting no change"}}, "known_limit": "Against 12 measured cases on GaN and SiC, ten of this method's conduction edges were within about 0.8 eV, as often high as low. MgO's was about 3 eV too low, and that of an oxide of Al and Ti 1.5 eV too high. So a change in the barrier for electrons between insulators was no better than predicting none.", "caveats": ["By our own rule, a cell is partly crystallised if its cations' strongest Bragg peak is over half a perfect crystal's. Glassy ones have 0.15 to 0.4 of it, and some lie between.", "The hybrid's gaps of these glasses can miss those of real films by about 2 eV either way. Silica's is 9.9 eV against a measured 8.9 (Afanas'ev and Stesmans, 2000), and MgO's barriers on GaN are 2.3 eV for holes and 0.1 for electrons, against a measured 1.2 and 2.8 (Supardan and colleagues, 2019)."], "quench_ps": 13.8, "partly_crystallised": false, "strongest_bragg_peak_of_the_cations": 0.312, "barriers_ev": {"electrons": -0.314, "holes": 1.004}, "r2scan_gap_at_one_k_point_ev": 2.204, "largest_force_left_ev_angstrom": 0.109, "structure_from_learned_potential": {"lattice_angstrom": [[9.567, 5.524, 0.0], [-9.567, 5.524, 0.0], [0.0, 0.0, 47.506]], "sites_fractional": [["Ga", 0.0048, 0.4995, 0.5884], ["Ga", 0.1685, 0.8319, 0.5895], ["Ga", 0.0022, 0.9977, 0.5902], ["Ga", 0.1659, 0.3299, 0.5926], ["Ga", 0.3362, 0.6632, 0.589], ["Ga", 0.3336, 0.161, 0.5904], ["Ga", 0.5005, 0.4951, 0.5898], ["Ga", 0.6681, 0.8302, 0.5899], ["Ga", 0.4988, 0.9927, 0.5917], ["Ga", 0.6715, 0.3337, 0.5893], ["Ga", 0.8344, 0.6655, 0.5891], ["Ga", 0.8383, 0.1677, 0.5944], ["N", 0.1723, 0.6681, 0.5761], ["N", 0.3361, 0.998, 0.5766], ["N", 0.1681, 0.1648, 0.5774], ["N", 0.3319, 0.4938, 0.5771], ["N", 0.5032, 0.831, 0.5765], ["N", 0.5005, 0.3284, 0.5772], ["N", 0.6664, 0.6623, 0.5764], ["N", 0.8353, 0.9999, 0.5782], ["N", 0.6686, 0.162, 0.5787], ["N", 0.8367, 0.5008, 0.5759], ["N", 0.0017, 0.8318, 0.5765], ["N", 0.0019, 0.3295, 0.5774], ["Ga", 0.1676, 0.6672, 0.5355], ["Ga", 0.3342, 0.0001, 0.5359], ["Ga", 0.167, 0.1669, 0.5363], ["Ga", 0.3324, 0.4985, 0.5361], ["Ga", 0.5005, 0.8335, 0.5358], ["Ga", 0.4999, 0.3325, 0.536], ["Ga", 0.6664, 0.6661, 0.5356], ["Ga", 0.8337, 0.0008, 0.5367], ["Ga", 0.6673, 0.1653, 0.537], ["Ga", 0.8337, 0.5002, 0.5354], ["Ga", 0.0004, 0.8334, 0.5356], ["Ga", 0.0001, 0.3317, 0.5364], ["N", 0.0, 0.5, 0.5225], ["N", 0.1667, 0.8333, 0.5225], ["N", 0.0, 0.0, 0.5225], ["N", 0.1667, 0.3333, 0.5225], ["N", 0.3333, 0.6667, 0.5225], ["N", 0.3333, 0.1667, 0.5225], ["N", 0.5, 0.5, 0.5225], ["N", 0.6667, 0.8333, 0.5225], ["N", 0.5, 0.0, 0.5225], ["N", 0.6667, 0.3333, 0.5225], ["N", 0.8333, 0.6667, 0.5225], ["N", 0.8333, 0.1667, 0.5225], ["Ga", 0.0, 0.5, 0.4813], ["Ga", 0.1667, 0.8333, 0.4813], ["Ga", 0.0, 0.0, 0.4813], ["Ga", 0.1667, 0.3333, 0.4813], ["Ga", 0.3333, 0.6667, 0.4813], ["Ga", 0.3333, 0.1667, 0.4813], ["Ga", 0.5, 0.5, 0.4813], ["Ga", 0.6667, 0.8333, 0.4813], ["Ga", 0.5, 0.0, 0.4813], ["Ga", 0.6667, 0.3333, 0.4813], ["Ga", 0.8333, 0.6667, 0.4813], ["Ga", 0.8333, 0.1667, 0.4813], ["N", 0.1667, 0.6667, 0.4678], ["N", 0.3333, 1.0, 0.4678], ["N", 0.1667, 0.1667, 0.4678], ["N", 0.3333, 0.5, 0.4678], ["N", 0.5, 0.8333, 0.4678], ["N", 0.5, 0.3333, 0.4678], ["N", 0.6667, 0.6667, 0.4678], ["N", 0.8333, 1.0, 0.4678], ["N", 0.6667, 0.1667, 0.4678], ["N", 0.8333, 0.5, 0.4678], ["N", 0.0, 0.8333, 0.4678], ["N", 1.0, 0.3333, 0.4678], ["Ga", 0.1667, 0.6667, 0.4266], ["Ga", 0.3333, 1.0, 0.4266], ["Ga", 0.1667, 0.1667, 0.4266], ["Ga", 0.3333, 0.5, 0.4266], ["Ga", 0.5, 0.8333, 0.4266], ["Ga", 0.5, 0.3333, 0.4266], ["Ga", 0.6667, 0.6667, 0.4266], ["Ga", 0.8333, 1.0, 0.4266], ["Ga", 0.6667, 0.1667, 0.4266], ["Ga", 0.8333, 0.5, 0.4266], ["Ga", 0.0, 0.8333, 0.4266], ["Ga", 1.0, 0.3333, 0.4266], ["N", 0.0, 0.5, 0.4131], ["N", 0.1667, 0.8333, 0.4131], ["N", 0.0, 0.0, 0.4131], ["N", 0.1667, 0.3333, 0.4131], ["N", 0.3333, 0.6667, 0.4131], ["N", 0.3333, 0.1667, 0.4131], ["N", 0.5, 0.5, 0.4131], ["N", 0.6667, 0.8333, 0.4131], ["N", 0.5, 0.0, 0.4131], ["N", 0.6667, 0.3333, 0.4131], ["N", 0.8333, 0.6667, 0.4131], ["N", 0.8333, 0.1667, 0.4131], ["Ga", 0.0, 0.5, 0.3719], ["Ga", 0.1667, 0.8333, 0.3719], ["Ga", 0.0, 0.0, 0.3719], ["Ga", 0.1667, 0.3333, 0.3719], ["Ga", 0.3333, 0.6667, 0.3719], ["Ga", 0.3333, 0.1667, 0.3719], ["Ga", 0.5, 0.5, 0.3719], ["Ga", 0.6667, 0.8333, 0.3719], ["Ga", 0.5, 0.0, 0.3719], ["Ga", 0.6667, 0.3333, 0.3719], ["Ga", 0.8333, 0.6667, 0.3719], ["Ga", 0.8333, 0.1667, 0.3719], ["N", 0.1667, 0.6667, 0.3585], ["N", 0.3333, 1.0, 0.3585], ["N", 0.1667, 0.1667, 0.3585], ["N", 0.3333, 0.5, 0.3585], ["N", 0.5, 0.8333, 0.3585], ["N", 0.5, 0.3333, 0.3585], ["N", 0.6667, 0.6667, 0.3585], ["N", 0.8333, 1.0, 0.3585], ["N", 0.6667, 0.1667, 0.3585], ["N", 0.8333, 0.5, 0.3585], ["N", 0.0, 0.8333, 0.3585], ["N", 1.0, 0.3333, 0.3585], ["H", 0.3333, 1.0, 0.337], ["H", 0.1667, 0.1667, 0.337], ["H", 0.3333, 0.5, 0.337], ["H", 0.5, 0.8333, 0.337], ["H", 0.6667, 0.6667, 0.337], ["H", 0.6667, 0.1667, 0.337], ["H", 0.8333, 0.5, 0.337], ["H", 0.0, 0.8333, 0.337], ["H", 1.0, 0.3333, 0.337], ["Ga", 0.0026, 0.5003, 0.0007], ["Ga", 0.1703, 0.8377, 0.9981], ["Ga", 0.0, 0.9989, 0.0014], ["Ga", 0.1643, 0.3336, 0.0007], ["Ga", 0.3327, 0.6664, 0.9993], ["Ga", 0.3297, 0.1639, 0.0042], ["Ga", 0.4991, 0.4993, 0.0007], ["Ga", 0.6653, 0.8319, 0.999], ["Ga", 0.5003, 0.0004, 0.9987], ["Ga", 0.6671, 0.3326, 0.0005], ["Ga", 0.8345, 0.6687, 0.9986], ["Ga", 0.8316, 0.1661, 0.9994], ["N", 0.1689, 0.6701, 0.0129], ["N", 0.3351, 0.9995, 0.0144], ["N", 0.1626, 0.1668, 0.0148], ["N", 0.3327, 0.4995, 0.0135], ["N", 0.4997, 0.8316, 0.0128], ["N", 0.5003, 0.3338, 0.0139], ["N", 0.6669, 0.6659, 0.013], ["N", 0.8312, 0.9973, 0.0131], ["N", 0.6673, 0.1676, 0.0136], ["N", 0.834, 0.5019, 0.0126], ["N", 0.0008, 0.8324, 0.0132], ["N", 0.9972, 0.3321, 0.0143], ["Ga", 0.1675, 0.6678, 0.0541], ["Ga", 0.3338, 0.9987, 0.0548], ["Ga", 0.1654, 0.1668, 0.0554], ["Ga", 0.3332, 0.5002, 0.0546], ["Ga", 0.5001, 0.8332, 0.054], ["Ga", 0.5009, 0.3341, 0.0551], ["Ga", 0.6673, 0.6671, 0.0542], ["Ga", 0.8326, 0.9996, 0.0543], ["Ga", 0.6667, 0.1665, 0.0543], ["Ga", 0.8337, 0.5007, 0.0541], ["Ga", 0.0005, 0.8328, 0.0542], ["Ga", 0.9991, 0.3329, 0.0548], ["N", 0.0, 0.5, 0.0681], ["N", 0.1667, 0.8333, 0.0681], ["N", 0.0, 0.0, 0.0681], ["N", 0.1667, 0.3333, 0.0681], ["N", 0.3333, 0.6667, 0.0681], ["N", 0.3333, 0.1667, 0.0681], ["N", 0.5, 0.5, 0.0681], ["N", 0.6667, 0.8333, 0.0681], ["N", 0.5, 0.0, 0.0681], ["N", 0.6667, 0.3333, 0.0681], ["N", 0.8333, 0.6667, 0.0681], ["N", 0.8333, 0.1667, 0.0681], ["Ga", 0.0, 0.5, 0.1093], ["Ga", 0.1667, 0.8333, 0.1093], ["Ga", 0.0, 0.0, 0.1093], ["Ga", 0.1667, 0.3333, 0.1093], ["Ga", 0.3333, 0.6667, 0.1093], ["Ga", 0.3333, 0.1667, 0.1093], ["Ga", 0.5, 0.5, 0.1093], ["Ga", 0.6667, 0.8333, 0.1093], ["Ga", 0.5, 0.0, 0.1093], ["Ga", 0.6667, 0.3333, 0.1093], ["Ga", 0.8333, 0.6667, 0.1093], ["Ga", 0.8333, 0.1667, 0.1093], ["N", 0.1667, 0.6667, 0.1228], ["N", 0.3333, 1.0, 0.1228], ["N", 0.1667, 0.1667, 0.1228], ["N", 0.3333, 0.5, 0.1228], ["N", 0.5, 0.8333, 0.1228], ["N", 0.5, 0.3333, 0.1228], ["N", 0.6667, 0.6667, 0.1228], ["N", 0.8333, 1.0, 0.1228], ["N", 0.6667, 0.1667, 0.1228], ["N", 0.8333, 0.5, 0.1228], ["N", 0.0, 0.8333, 0.1228], ["N", 1.0, 0.3333, 0.1228], ["Ga", 0.1667, 0.6667, 0.164], ["Ga", 0.3333, 1.0, 0.164], ["Ga", 0.1667, 0.1667, 0.164], ["Ga", 0.3333, 0.5, 0.164], ["Ga", 0.5, 0.8333, 0.164], ["Ga", 0.5, 0.3333, 0.164], ["Ga", 0.6667, 0.6667, 0.164], ["Ga", 0.8333, 1.0, 0.164], ["Ga", 0.6667, 0.1667, 0.164], ["Ga", 0.8333, 0.5, 0.164], ["Ga", 0.0, 0.8333, 0.164], ["Ga", 1.0, 0.3333, 0.164], ["N", 0.0, 0.5, 0.1775], ["N", 0.1667, 0.8333, 0.1775], ["N", 0.0, 0.0, 0.1775], ["N", 0.1667, 0.3333, 0.1775], ["N", 0.3333, 0.6667, 0.1775], ["N", 0.3333, 0.1667, 0.1775], ["N", 0.5, 0.5, 0.1775], ["N", 0.6667, 0.8333, 0.1775], ["N", 0.5, 0.0, 0.1775], ["N", 0.6667, 0.3333, 0.1775], ["N", 0.8333, 0.6667, 0.1775], ["N", 0.8333, 0.1667, 0.1775], ["Ga", 0.0, 0.5, 0.2187], ["Ga", 0.1667, 0.8333, 0.2187], ["Ga", 0.0, 0.0, 0.2187], ["Ga", 0.1667, 0.3333, 0.2187], ["Ga", 0.3333, 0.6667, 0.2187], ["Ga", 0.3333, 0.1667, 0.2187], ["Ga", 0.5, 0.5, 0.2187], ["Ga", 0.6667, 0.8333, 0.2187], ["Ga", 0.5, 0.0, 0.2187], ["Ga", 0.6667, 0.3333, 0.2187], ["Ga", 0.8333, 0.6667, 0.2187], ["Ga", 0.8333, 0.1667, 0.2187], ["N", 0.1667, 0.6667, 0.2322], ["N", 0.3333, 1.0, 0.2322], ["N", 0.1667, 0.1667, 0.2322], ["N", 0.3333, 0.5, 0.2322], ["N", 0.5, 0.8333, 0.2322], ["N", 0.5, 0.3333, 0.2322], ["N", 0.6667, 0.6667, 0.2322], ["N", 0.8333, 1.0, 0.2322], ["N", 0.6667, 0.1667, 0.2322], ["N", 0.8333, 0.5, 0.2322], ["N", 0.0, 0.8333, 0.2322], ["N", 1.0, 0.3333, 0.2322], ["H", 0.3333, 1.0, 0.2536], ["H", 0.1667, 0.1667, 0.2536], ["H", 0.3333, 0.5, 0.2536], ["H", 0.5, 0.8333, 0.2536], ["H", 0.6667, 0.6667, 0.2536], ["H", 0.6667, 0.1667, 0.2536], ["H", 0.8333, 0.5, 0.2536], ["H", 0.0, 0.8333, 0.2536], ["H", 1.0, 0.3333, 0.2536], ["Sn", 0.504, 0.6544, 0.6526], ["O", 0.4661, 0.8228, 0.7385], ["O", 0.8528, 0.9891, 0.8021], ["O", 0.1215, 0.4596, 0.7468], ["Sn", 0.9972, 0.1866, 0.6603], ["O", 0.0135, 0.7059, 0.7653], ["O", 0.5908, 0.0594, 0.7021], ["O", 0.6626, 0.8096, 0.9593], ["O", 0.0804, 0.5886, 0.9055], ["O", 0.6026, 0.3936, 0.8518], ["O", 0.0001, 0.3226, 0.9155], ["La", 0.4977, 0.338, 0.7281], ["O", 0.2244, 0.9133, 0.84], ["O", 0.833, 0.1525, 0.9611], ["Sn", 0.6506, 0.5697, 0.8747], ["O", 0.7009, 0.2804, 0.8999], ["La", 0.1966, 0.1146, 0.8271], ["O", 0.1655, 0.308, 0.6318], ["Sn", 0.3413, 0.3182, 0.6542], ["O", 0.012, 0.5116, 0.9621], ["O", 0.817, 0.0673, 0.7423], ["O", 0.316, 0.4945, 0.917], ["O", 0.8041, 0.4548, 0.6828], ["La", 0.5848, 0.1726, 0.6605], ["O", 0.1145, 0.998, 0.7808], ["La", 0.0656, 0.7607, 0.8711], ["O", 0.1538, 0.656, 0.6756], ["O", 0.3257, 0.9684, 0.6761], ["O", 0.8363, 0.8219, 0.7473], ["O", 0.4878, 0.7892, 0.9096], ["Sn", 0.869, 0.5164, 0.6456], ["O", 0.8622, 0.406, 0.7397], ["La", 0.257, 0.5171, 0.8333], ["O", 0.1646, 0.1534, 0.6736], ["Sn", 0.0, 0.1706, 0.9391], ["Sn", 0.8456, 0.8342, 0.9349], ["O", 0.3135, 0.1768, 0.9657], ["O", 0.9363, 0.2744, 0.7809], ["O", 0.3189, 0.8539, 0.7903], ["Sn", 0.8396, 0.9567, 0.8471], ["O", 0.8382, 0.6682, 0.6287], ["O", 0.6709, 0.7052, 0.6786], ["O", 0.4526, 0.5496, 0.868], ["Sn", 0.4952, 0.6508, 0.9371], ["O", 0.0498, 0.5272, 0.8381], ["O", 0.4778, 0.9703, 0.6302], ["Sn", 0.2915, 0.3402, 0.8909], ["O", 0.511, 0.3943, 0.9051], ["O", 0.4048, 0.126, 0.9192], ["O", 0.4516, 0.7756, 0.6786], ["Sn", 0.1639, 0.9831, 0.6559], ["O", 0.8871, 0.1628, 0.8406], ["La", 0.8528, 0.5069, 0.9294], ["O", 0.496, 0.4889, 0.9607], ["O", 0.0029, 0.9407, 0.853], ["Sn", 0.5131, 0.2224, 0.8808], ["O", 0.8526, 0.0023, 0.9172], ["Sn", 0.1941, 0.8872, 0.7636], ["Sn", 0.837, 0.8287, 0.654], ["La", 0.6771, 0.8844, 0.7114], ["O", 0.3694, 0.4462, 0.7344], ["O", 0.8396, 0.6801, 0.9592], ["O", 0.3042, 0.5896, 0.7862], ["O", 0.0896, 0.2014, 0.7479], ["Sn", 0.1528, 0.5052, 0.9358], ["O", 0.6924, 0.7419, 0.8508], ["Sn", 0.9504, 0.0119, 0.7642], ["O", 0.6964, 0.3558, 0.6274], ["O", 0.1495, 0.3327, 0.865], ["O", 0.0208, 0.5169, 0.6261], ["O", 0.0274, 0.864, 0.9139], ["Sn", 0.4583, 0.7863, 0.7799], ["O", 0.8521, 0.9979, 0.676], ["Sn", 0.3104, 0.7978, 0.6518], ["O", 0.1881, 0.8649, 0.9604], ["Sn", 0.2413, 0.3921, 0.7664], ["O", 0.52, 0.0072, 0.9614], ["O", 0.3602, 0.0624, 0.7432], ["O", 0.3267, 0.152, 0.63], ["O", 0.2062, 0.7918, 0.7271], ["O", 0.9946, 0.8287, 0.6764], ["La", 0.9253, 0.3472, 0.87], ["O", 0.6699, 0.683, 0.912], ["La", 0.244, 0.5585, 0.7048], ["O", 0.1783, 0.8436, 0.6286], ["O", 0.3633, 0.4858, 0.6752], ["La", 0.962, 0.5046, 0.7885], ["O", 0.3313, 0.6444, 0.96], ["O", 0.601, 0.7304, 0.7823], ["O", 0.1729, 0.1772, 0.9186], ["Sn", 0.9421, 0.2777, 0.7356], ["O", 0.4082, 0.7744, 0.84], ["Sn", 0.784, 0.1371, 0.8041], ["O", 0.3533, 0.6682, 0.6278], ["O", 0.0147, 0.3092, 0.6937], ["La", 0.931, 0.6302, 0.7164], ["Sn", 0.4176, 0.9691, 0.828], ["O", 0.7, 0.5514, 0.7335], ["O", 0.4355, 0.1558, 0.8135], ["Sn", 0.6977, 0.631, 0.7706], ["Sn", 0.1942, 0.0134, 0.9368], ["O", 0.3323, 0.2127, 0.8679], ["O", 0.0016, 0.9814, 0.6296], ["O", 0.6922, 0.9644, 0.8696], ["O", 0.4862, 0.486, 0.6287], ["O", 0.5245, 0.4124, 0.7785], ["Sn", 0.398, 0.9448, 0.7162], ["O", 0.5061, 0.0545, 0.8651], ["O", 0.6589, 0.3419, 0.961], ["O", 0.4689, 0.285, 0.6795], ["O", 0.1428, 0.3385, 0.9623], ["O", 0.7492, 0.2977, 0.8139], ["Sn", 0.6016, 0.3524, 0.8101], ["Sn", 0.4816, 0.3071, 0.9442], ["O", 0.0083, 0.0034, 0.9613], ["O", 0.5825, 0.9813, 0.802], ["O", 0.8525, 0.1804, 0.633], ["O", 0.836, 0.5926, 0.8833], ["Sn", 0.5342, 0.771, 0.8699], ["La", 0.6417, 0.0435, 0.9248], ["O", 0.6702, 0.8047, 0.6284], ["O", 0.2329, 0.3243, 0.8047], ["O", 0.7724, 0.5553, 0.8008]]}, "structure_after_r2scan": {"lattice_angstrom": [[9.567, 5.524, 0.0], [-9.567, 5.524, 0.0], [0.0, 0.0, 47.506]], "sites_fractional": [["Ga", 0.0042, 0.4999, 0.5885], ["Ga", 0.1669, 0.8322, 0.5895], ["Ga", 0.0009, 0.998, 0.5902], ["Ga", 0.1649, 0.3298, 0.5925], ["Ga", 0.3351, 0.6632, 0.589], ["Ga", 0.3326, 0.1616, 0.5906], ["Ga", 0.4995, 0.4957, 0.5899], ["Ga", 0.6668, 0.8309, 0.5899], ["Ga", 0.4972, 0.993, 0.5917], ["Ga", 0.6705, 0.3338, 0.5893], ["Ga", 0.8329, 0.6659, 0.589], ["Ga", 0.8372, 0.1682, 0.5942], ["N", 0.1714, 0.6686, 0.5763], ["N", 0.3345, 0.9984, 0.5768], ["N", 0.1672, 0.1649, 0.5775], ["N", 0.331, 0.4941, 0.5772], ["N", 0.5019, 0.8314, 0.5766], ["N", 0.4997, 0.3291, 0.5773], ["N", 0.6652, 0.663, 0.5765], ["N", 0.8343, 0.0002, 0.5782], ["N", 0.6674, 0.1622, 0.5788], ["N", 0.8359, 0.5012, 0.576], ["N", 0.0004, 0.8321, 0.5766], ["N", 0.0013, 0.3301, 0.5774], ["Ga", 0.1676, 0.6674, 0.5355], ["Ga", 0.3341, 0.0002, 0.536], ["Ga", 0.1669, 0.167, 0.5364], ["Ga", 0.3323, 0.4985, 0.5361], ["Ga", 0.5005, 0.8337, 0.5359], ["Ga", 0.4997, 0.3326, 0.5361], ["Ga", 0.6663, 0.6662, 0.5357], ["Ga", 0.8336, 0.0009, 0.5367], ["Ga", 0.6671, 0.1653, 0.537], ["Ga", 0.8337, 0.5004, 0.5354], ["Ga", 0.0003, 0.8335, 0.5357], ["Ga", 0.0001, 0.3319, 0.5364], ["N", 0.0, 0.5, 0.5225], ["N", 0.1667, 0.8333, 0.5225], ["N", 0.0, 0.0, 0.5225], ["N", 0.1667, 0.3333, 0.5225], ["N", 0.3333, 0.6667, 0.5225], ["N", 0.3333, 0.1667, 0.5225], ["N", 0.5, 0.5, 0.5225], ["N", 0.6667, 0.8333, 0.5225], ["N", 0.5, 0.0, 0.5225], ["N", 0.6667, 0.3333, 0.5225], ["N", 0.8333, 0.6667, 0.5225], ["N", 0.8333, 0.1667, 0.5225], ["Ga", 0.0, 0.5, 0.4813], ["Ga", 0.1667, 0.8333, 0.4813], ["Ga", 0.0, 0.0, 0.4813], ["Ga", 0.1667, 0.3333, 0.4813], ["Ga", 0.3333, 0.6667, 0.4813], ["Ga", 0.3333, 0.1667, 0.4813], ["Ga", 0.5, 0.5, 0.4813], ["Ga", 0.6667, 0.8333, 0.4813], ["Ga", 0.5, 0.0, 0.4813], ["Ga", 0.6667, 0.3333, 0.4813], ["Ga", 0.8333, 0.6667, 0.4813], ["Ga", 0.8333, 0.1667, 0.4813], ["N", 0.1667, 0.6667, 0.4678], ["N", 0.3333, 1.0, 0.4678], ["N", 0.1667, 0.1667, 0.4678], ["N", 0.3333, 0.5, 0.4678], ["N", 0.5, 0.8333, 0.4678], ["N", 0.5, 0.3333, 0.4678], ["N", 0.6667, 0.6667, 0.4678], ["N", 0.8333, 1.0, 0.4678], ["N", 0.6667, 0.1667, 0.4678], ["N", 0.8333, 0.5, 0.4678], ["N", 0.0, 0.8333, 0.4678], ["N", 1.0, 0.3333, 0.4678], ["Ga", 0.1667, 0.6667, 0.4266], ["Ga", 0.3333, 1.0, 0.4266], ["Ga", 0.1667, 0.1667, 0.4266], ["Ga", 0.3333, 0.5, 0.4266], ["Ga", 0.5, 0.8333, 0.4266], ["Ga", 0.5, 0.3333, 0.4266], ["Ga", 0.6667, 0.6667, 0.4266], ["Ga", 0.8333, 1.0, 0.4266], ["Ga", 0.6667, 0.1667, 0.4266], ["Ga", 0.8333, 0.5, 0.4266], ["Ga", 0.0, 0.8333, 0.4266], ["Ga", 1.0, 0.3333, 0.4266], ["N", 0.0, 0.5, 0.4131], ["N", 0.1667, 0.8333, 0.4131], ["N", 0.0, 0.0, 0.4131], ["N", 0.1667, 0.3333, 0.4131], ["N", 0.3333, 0.6667, 0.4131], ["N", 0.3333, 0.1667, 0.4131], ["N", 0.5, 0.5, 0.4131], ["N", 0.6667, 0.8333, 0.4131], ["N", 0.5, 0.0, 0.4131], ["N", 0.6667, 0.3333, 0.4131], ["N", 0.8333, 0.6667, 0.4131], ["N", 0.8333, 0.1667, 0.4131], ["Ga", 0.0, 0.5, 0.3719], ["Ga", 0.1667, 0.8333, 0.3719], ["Ga", 0.0, 0.0, 0.3719], ["Ga", 0.1667, 0.3333, 0.3719], ["Ga", 0.3333, 0.6667, 0.3719], ["Ga", 0.3333, 0.1667, 0.3719], ["Ga", 0.5, 0.5, 0.3719], ["Ga", 0.6667, 0.8333, 0.3719], ["Ga", 0.5, 0.0, 0.3719], ["Ga", 0.6667, 0.3333, 0.3719], ["Ga", 0.8333, 0.6667, 0.3719], ["Ga", 0.8333, 0.1667, 0.3719], ["N", 0.1667, 0.6667, 0.3585], ["N", 0.3333, 1.0, 0.3585], ["N", 0.1667, 0.1667, 0.3585], ["N", 0.3333, 0.5, 0.3585], ["N", 0.5, 0.8333, 0.3585], ["N", 0.5, 0.3333, 0.3585], ["N", 0.6667, 0.6667, 0.3585], ["N", 0.8333, 1.0, 0.3585], ["N", 0.6667, 0.1667, 0.3585], ["N", 0.8333, 0.5, 0.3585], ["N", 0.0, 0.8333, 0.3585], ["N", 1.0, 0.3333, 0.3585], ["H", 0.3333, 1.0, 0.337], ["H", 0.1667, 0.1667, 0.337], ["H", 0.3333, 0.5, 0.337], ["H", 0.5, 0.8333, 0.337], ["H", 0.6667, 0.6667, 0.337], ["H", 0.6667, 0.1667, 0.337], ["H", 0.8333, 0.5, 0.337], ["H", 0.0, 0.8333, 0.337], ["H", 1.0, 0.3333, 0.337], ["Ga", 0.002, 0.5024, 0.0008], ["Ga", 0.1705, 0.8397, 0.9983], ["Ga", 0.9998, 0.0007, 0.0014], ["Ga", 0.1643, 0.3358, 0.0006], ["Ga", 0.3325, 0.6682, 0.9994], ["Ga", 0.3296, 0.1657, 0.0043], ["Ga", 0.4989, 0.5008, 0.0007], ["Ga", 0.6649, 0.8332, 0.9991], ["Ga", 0.5004, 0.002, 0.9987], ["Ga", 0.6667, 0.3339, 0.0006], ["Ga", 0.8344, 0.671, 0.9989], ["Ga", 0.8317, 0.1677, 0.9994], ["N", 0.1688, 0.6719, 0.0129], ["N", 0.3355, 0.0016, 0.0144], ["N", 0.1625, 0.1687, 0.0147], ["N", 0.3328, 0.5013, 0.0135], ["N", 0.4997, 0.8331, 0.0128], ["N", 0.5002, 0.3354, 0.0139], ["N", 0.6665, 0.6673, 0.0131], ["N", 0.831, 0.9987, 0.0131], ["N", 0.6674, 0.1691, 0.0135], ["N", 0.8335, 0.5035, 0.0126], ["N", 0.001, 0.8346, 0.0133], ["N", 0.9973, 0.3342, 0.0142], ["Ga", 0.1675, 0.668, 0.0541], ["Ga", 0.3338, 0.9989, 0.0549], ["Ga", 0.1653, 0.1671, 0.0554], ["Ga", 0.3331, 0.5003, 0.0546], ["Ga", 0.5, 0.8333, 0.054], ["Ga", 0.5008, 0.3343, 0.0551], ["Ga", 0.6672, 0.6672, 0.0543], ["Ga", 0.8326, 0.9997, 0.0543], ["Ga", 0.6667, 0.1666, 0.0544], ["Ga", 0.8336, 0.5009, 0.0542], ["Ga", 0.0005, 0.8331, 0.0543], ["Ga", 0.9991, 0.3331, 0.0547], ["N", 0.0, 0.5, 0.0681], ["N", 0.1667, 0.8333, 0.0681], ["N", 0.0, 0.0, 0.0681], ["N", 0.1667, 0.3333, 0.0681], ["N", 0.3333, 0.6667, 0.0681], ["N", 0.3333, 0.1667, 0.0681], ["N", 0.5, 0.5, 0.0681], ["N", 0.6667, 0.8333, 0.0681], ["N", 0.5, 0.0, 0.0681], ["N", 0.6667, 0.3333, 0.0681], ["N", 0.8333, 0.6667, 0.0681], ["N", 0.8333, 0.1667, 0.0681], ["Ga", 0.0, 0.5, 0.1093], ["Ga", 0.1667, 0.8333, 0.1093], ["Ga", 0.0, 0.0, 0.1093], ["Ga", 0.1667, 0.3333, 0.1093], ["Ga", 0.3333, 0.6667, 0.1093], ["Ga", 0.3333, 0.1667, 0.1093], ["Ga", 0.5, 0.5, 0.1093], ["Ga", 0.6667, 0.8333, 0.1093], ["Ga", 0.5, 0.0, 0.1093], ["Ga", 0.6667, 0.3333, 0.1093], ["Ga", 0.8333, 0.6667, 0.1093], ["Ga", 0.8333, 0.1667, 0.1093], ["N", 0.1667, 0.6667, 0.1228], ["N", 0.3333, 1.0, 0.1228], ["N", 0.1667, 0.1667, 0.1228], ["N", 0.3333, 0.5, 0.1228], ["N", 0.5, 0.8333, 0.1228], ["N", 0.5, 0.3333, 0.1228], ["N", 0.6667, 0.6667, 0.1228], ["N", 0.8333, 1.0, 0.1228], ["N", 0.6667, 0.1667, 0.1228], ["N", 0.8333, 0.5, 0.1228], ["N", 0.0, 0.8333, 0.1228], ["N", 1.0, 0.3333, 0.1228], ["Ga", 0.1667, 0.6667, 0.164], ["Ga", 0.3333, 1.0, 0.164], ["Ga", 0.1667, 0.1667, 0.164], ["Ga", 0.3333, 0.5, 0.164], ["Ga", 0.5, 0.8333, 0.164], ["Ga", 0.5, 0.3333, 0.164], ["Ga", 0.6667, 0.6667, 0.164], ["Ga", 0.8333, 1.0, 0.164], ["Ga", 0.6667, 0.1667, 0.164], ["Ga", 0.8333, 0.5, 0.164], ["Ga", 0.0, 0.8333, 0.164], ["Ga", 1.0, 0.3333, 0.164], ["N", 0.0, 0.5, 0.1775], ["N", 0.1667, 0.8333, 0.1775], ["N", 0.0, 0.0, 0.1775], ["N", 0.1667, 0.3333, 0.1775], ["N", 0.3333, 0.6667, 0.1775], ["N", 0.3333, 0.1667, 0.1775], ["N", 0.5, 0.5, 0.1775], ["N", 0.6667, 0.8333, 0.1775], ["N", 0.5, 0.0, 0.1775], ["N", 0.6667, 0.3333, 0.1775], ["N", 0.8333, 0.6667, 0.1775], ["N", 0.8333, 0.1667, 0.1775], ["Ga", 0.0, 0.5, 0.2187], ["Ga", 0.1667, 0.8333, 0.2187], ["Ga", 0.0, 0.0, 0.2187], ["Ga", 0.1667, 0.3333, 0.2187], ["Ga", 0.3333, 0.6667, 0.2187], ["Ga", 0.3333, 0.1667, 0.2187], ["Ga", 0.5, 0.5, 0.2187], ["Ga", 0.6667, 0.8333, 0.2187], ["Ga", 0.5, 0.0, 0.2187], ["Ga", 0.6667, 0.3333, 0.2187], ["Ga", 0.8333, 0.6667, 0.2187], ["Ga", 0.8333, 0.1667, 0.2187], ["N", 0.1667, 0.6667, 0.2322], ["N", 0.3333, 1.0, 0.2322], ["N", 0.1667, 0.1667, 0.2322], ["N", 0.3333, 0.5, 0.2322], ["N", 0.5, 0.8333, 0.2322], ["N", 0.5, 0.3333, 0.2322], ["N", 0.6667, 0.6667, 0.2322], ["N", 0.8333, 1.0, 0.2322], ["N", 0.6667, 0.1667, 0.2322], ["N", 0.8333, 0.5, 0.2322], ["N", 0.0, 0.8333, 0.2322], ["N", 1.0, 0.3333, 0.2322], ["H", 0.3333, 1.0, 0.2536], ["H", 0.1667, 0.1667, 0.2536], ["H", 0.3333, 0.5, 0.2536], ["H", 0.5, 0.8333, 0.2536], ["H", 0.6667, 0.6667, 0.2536], ["H", 0.6667, 0.1667, 0.2536], ["H", 0.8333, 0.5, 0.2536], ["H", 0.0, 0.8333, 0.2536], ["H", 1.0, 0.3333, 0.2536], ["Sn", 0.5013, 0.6548, 0.6526], ["O", 0.4687, 0.8273, 0.739], ["O", 0.8573, 0.9933, 0.8024], ["O", 0.1222, 0.4598, 0.7473], ["Sn", 0.9952, 0.1867, 0.6601], ["O", 0.0131, 0.7061, 0.7649], ["O", 0.5897, 0.0616, 0.7021], ["O", 0.6619, 0.8102, 0.9595], ["O", 0.0802, 0.5916, 0.9058], ["O", 0.6017, 0.3963, 0.8516], ["O", 0.9978, 0.3254, 0.9158], ["La", 0.4925, 0.3353, 0.7282], ["O", 0.2242, 0.9128, 0.84], ["O", 0.8317, 0.1538, 0.9611], ["Sn", 0.6502, 0.5715, 0.8747], ["O", 0.6979, 0.2822, 0.9003], ["La", 0.1951, 0.1133, 0.8265], ["O", 0.1637, 0.3082, 0.6319], ["Sn", 0.3388, 0.3188, 0.6544], ["O", 0.011, 0.5135, 0.9622], ["O", 0.8168, 0.0673, 0.7426], ["O", 0.3152, 0.4973, 0.9169], ["O", 0.8033, 0.4585, 0.6827], ["La", 0.5808, 0.1718, 0.6604], ["O", 0.1137, 0.995, 0.7803], ["La", 0.0676, 0.7614, 0.8715], ["O", 0.1498, 0.6561, 0.6756], ["O", 0.3219, 0.9677, 0.6763], ["O", 0.8347, 0.821, 0.7474], ["O", 0.4875, 0.7908, 0.9095], ["Sn", 0.8663, 0.5168, 0.6453], ["O", 0.8625, 0.406, 0.7394], ["La", 0.2578, 0.5206, 0.8335], ["O", 0.1622, 0.1534, 0.6738], ["Sn", 0.9983, 0.173, 0.939], ["Sn", 0.8444, 0.8363, 0.9349], ["O", 0.3142, 0.1795, 0.9658], ["O", 0.9352, 0.2757, 0.7812], ["O", 0.32, 0.8545, 0.7903], ["Sn", 0.8405, 0.9599, 0.8476], ["O", 0.8348, 0.6684, 0.6287], ["O", 0.6682, 0.7055, 0.6785], ["O", 0.4534, 0.5528, 0.868], ["Sn", 0.4944, 0.6525, 0.937], ["O", 0.0503, 0.5315, 0.8382], ["O", 0.4748, 0.9711, 0.6303], ["Sn", 0.2897, 0.3421, 0.8908], ["O", 0.5095, 0.3967, 0.905], ["O", 0.4015, 0.1275, 0.919], ["O", 0.4475, 0.7754, 0.6787], ["Sn", 0.1612, 0.9836, 0.6559], ["O", 0.8844, 0.1648, 0.8411], ["La", 0.8512, 0.5106, 0.9297], ["O", 0.4945, 0.4904, 0.9606], ["O", 0.0038, 0.9447, 0.8535], ["Sn", 0.5109, 0.2246, 0.8807], ["O", 0.8516, 0.0038, 0.917], ["Sn", 0.195, 0.8857, 0.7634], ["Sn", 0.8339, 0.8288, 0.6537], ["La", 0.6763, 0.8859, 0.7113], ["O", 0.3686, 0.4464, 0.7348], ["O", 0.8389, 0.6829, 0.9595], ["O", 0.3083, 0.5907, 0.7864], ["O", 0.0896, 0.2009, 0.7487], ["Sn", 0.152, 0.5071, 0.9359], ["O", 0.695, 0.7453, 0.8512], ["Sn", 0.9496, 0.0107, 0.7642], ["O", 0.6947, 0.3553, 0.6275], ["O", 0.1481, 0.3369, 0.8653], ["O", 0.0188, 0.5172, 0.6263], ["O", 0.0266, 0.8662, 0.9143], ["Sn", 0.4602, 0.7879, 0.7802], ["O", 0.8509, 0.9981, 0.6758], ["Sn", 0.3065, 0.7974, 0.6518], ["O", 0.1878, 0.8692, 0.9606], ["Sn", 0.2412, 0.3923, 0.7668], ["O", 0.5179, 0.0087, 0.9614], ["O", 0.36, 0.0616, 0.743], ["O", 0.3249, 0.153, 0.6303], ["O", 0.2076, 0.7911, 0.727], ["O", 0.9913, 0.8295, 0.6763], ["La", 0.9242, 0.3509, 0.8701], ["O", 0.6698, 0.6827, 0.9122], ["La", 0.2386, 0.5568, 0.7046], ["O", 0.1746, 0.8435, 0.6287], ["O", 0.361, 0.4867, 0.6754], ["La", 0.9597, 0.5055, 0.7884], ["O", 0.331, 0.6469, 0.9601], ["O", 0.6036, 0.7334, 0.7832], ["O", 0.1715, 0.1806, 0.9186], ["Sn", 0.9425, 0.2781, 0.7361], ["O", 0.4075, 0.7773, 0.8408], ["Sn", 0.7839, 0.1381, 0.8043], ["O", 0.3513, 0.6691, 0.6279], ["O", 0.0139, 0.3072, 0.694], ["La", 0.9288, 0.6328, 0.7159], ["Sn", 0.4179, 0.9705, 0.828], ["O", 0.6972, 0.5492, 0.7339], ["O", 0.4348, 0.1567, 0.8137], ["Sn", 0.6953, 0.6308, 0.7706], ["Sn", 0.193, 0.0171, 0.9371], ["O", 0.3308, 0.2162, 0.8675], ["O", 0.9995, 0.9823, 0.6296], ["O", 0.692, 0.967, 0.8698], ["O", 0.4835, 0.4863, 0.6289], ["O", 0.5213, 0.4143, 0.779], ["Sn", 0.3973, 0.9444, 0.716], ["O", 0.5057, 0.058, 0.8649], ["O", 0.6581, 0.3456, 0.9611], ["O", 0.4669, 0.2865, 0.6797], ["O", 0.1415, 0.3405, 0.9623], ["O", 0.7458, 0.2974, 0.8131], ["Sn", 0.5998, 0.3539, 0.81], ["Sn", 0.481, 0.3095, 0.944], ["O", 0.0072, 0.0059, 0.9613], ["O", 0.5832, 0.9818, 0.8024], ["O", 0.851, 0.18, 0.633], ["O", 0.8355, 0.5927, 0.8831], ["Sn", 0.5355, 0.7737, 0.8699], ["La", 0.6402, 0.0459, 0.9247], ["O", 0.6673, 0.8057, 0.6285], ["O", 0.2285, 0.3241, 0.8052], ["O", 0.7707, 0.5573, 0.8009]]}, "definitions": "The barrier for holes is the channel's valence edge less the insulator's, and that for electrons is the insulator's conduction edge less the channel's. By our own rule, the glass's valence edge passes over one filled level for every 20 anions, which in oxides usually puts it 0.2 to 0.7 eV under the highest, and with nitrogen can put it further. Its conduction edge passes over up to as many empty levels that are spread over fewer than ten atoms.", "run_times": ["r²SCAN and HSE06 on the channel's crystal (4 atoms): 11 s on 16 vCPUs (Intel Xeon).", "melt, quench and vibrations of the glass with PET-MAD, 6 runs (114 atoms): 973 to 2,774 s each on 4 vCPUs (AMD EPYC, Intel Xeon).", "r²SCAN relaxation of the glass in the DFT code, 6 runs (114 atoms): 178 to 932 s each on 16 vCPUs (AMD EPYC, Intel Xeon).", "levels of the glass in the DFT code, once with HSE06 and twice with dielectric-dependent PBE0, 6 runs (114 atoms): 423 to 770 s each on 16 vCPUs (AMD EPYC, Intel Xeon).", "melt and quench of the insulator on the channel with PET-MAD, 10 runs (291 atoms): 539 to 1,801 s each on 16 vCPUs (AMD EPYC, Intel Xeon).", "r²SCAN relaxation of the stack in the DFT code, 10 runs (381 atoms): 445 to 989 s each on 16 vCPUs (Intel Xeon)."]}